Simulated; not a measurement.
{"formula": "C6H13N3O11P2Zn2", "space_group": "P-1", "property": "refractive index and optical absorption", "method": {"name": "r²SCAN+rVV10 by independent particles, moved to HSE06's gap, without excitons, local fields, phonons or spin–orbit coupling", "program": "dft", "known_error": "In our tests on 54 crystals with direct gaps over 1.2 eV, it missed the refractive index measured below the gap by 3% on average, while Abbe numbers were about a quarter too high, and absorption near the edge was often only half the measured."}, "notes": ["Local fields would lower the index and the absorption most for light polarised perpendicular to its layers. In our tests on four layered semiconductors, that index less the one within the layers was 0.2 to 0.6 too high, so a large birefringence may be half the real one, and a small one many times too small or of the wrong sign.", "The onsets share the error of HSE06's gap. In our tests on 19 crystals other than halides to which it gave over 6 eV, HSE06 missed the measured gap, mostly an edge of absorption, by 0.65 eV on average, and was usually too narrow.", "Coordinates of k are in the reciprocal axes of the conventional cell.", "The remaining notes are on the crystal's structure and ground state.", "The gap in r²SCAN+rVV10 is typically 20 to 30% too narrow, by our tests."], "values": {"refractive_index_at_long_wavelengths": 1.62, "electronic_permittivity": 2.62, "refractive_index_at_589_nm": 1.63, "refractive_index_at_589_nm_by_polarisation": {"at 46° from c": 1.59, "at 25° from b": 1.64, "at 39° from a": 1.68}, "birefringence_at_long_wavelengths": 0.084, "birefringence_at_589_nm": 0.09, "abbe_number": 54, "onset_of_direct_absorption_at_1_per_μm_eV": 6.09, "onset_above_band_gap_eV": 0.01, "onset_of_direct_absorption_at_10_per_μm_eV": 6.09, "direct_absorption_at_589_nm_per_μm": 0, "efficiency_of_an_ideal_solar_cell_0.5_μm_thick_by_direct_absorption_percent": 0.0}, "structure": {"cell": {"a": 8.575, "b": 8.933, "c": 9.623, "alpha": 85.71, "beta": 84.21, "gamma": 74.31}, "sites": [["N", "2i", 0.0257, 0.4811, 0.2755], ["N", "2i", 0.1404, 0.664, 0.7024], ["N", "2i", 0.3654, 0.1255, 0.123], ["H", "2i", 0.0488, 0.7976, 0.8842], ["H", "2i", 0.0835, 0.5653, 0.2952], ["H", "2i", 0.161, 0.4924, 0.5532], ["H", "2i", 0.1878, 0.857, 0.0795], ["H", "2i", 0.1719, 0.3506, 0.9569], ["H", "2i", 0.2318, 0.7166, 0.66], ["H", "2i", 0.2091, 0.5092, 0.0326], ["H", "2i", 0.2511, 0.0824, 0.7923], ["H", "2i", 0.2839, 0.1127, 0.2062], ["H", "2i", 0.3387, 0.0811, 0.0353], ["H", "2i", 0.3842, 0.1657, 0.7511], ["H", "2i", 0.4015, 0.3319, 0.1841], ["H", "2i", 0.4799, 0.0573, 0.1482], ["Zn", "2i", 0.2423, 0.0147, 0.5059], ["Zn", "2i", 0.4146, 0.6153, 0.3047], ["C", "2i", 0.0394, 0.7064, 0.8208], ["C", "2i", 0.0663, 0.3851, 0.164], ["C", "2i", 0.0995, 0.5503, 0.6457], ["C", "2i", 0.1999, 0.39, 0.054], ["C", "2i", 0.3668, 0.2905, 0.0908], ["C", "2i", 0.4994, 0.7073, 0.0269], ["P", "2i", 0.0765, 0.8671, 0.2875], ["P", "2i", 0.4665, 0.2565, 0.459], ["O", "2i", 0.0737, 0.8874, 0.1229], ["O", "2i", 0.1001, 0.1155, 0.6595], ["O", "2i", 0.1483, 0.9905, 0.3365], ["O", "2i", 0.1791, 0.7012, 0.3237], ["O", "2i", 0.3469, 0.1001, 0.8276], ["O", "2i", 0.3528, 0.8158, 0.5924], ["O", "2i", 0.3634, 0.1531, 0.422], ["O", "2i", 0.3761, 0.8199, 0.0257], ["O", "2i", 0.4073, 0.4172, 0.3875], ["O", "2i", 0.4556, 0.2707, 0.6195], ["O", "2i", 0.4754, 0.4073, 0.8851]], "relaxed_in": "r²SCAN+rVV10", "starting_structure": "a measured one from the Crystallography Open Database"}, "ground_state": {"method": "r²SCAN+rVV10", "program": "dft", "energy_above_hull_meV_per_atom": 101, "magnetic_order": "none"}, "notes_on_the_results": {"notes": ["Every transition is moved up by 1.04 eV, which makes the least direct gap 6.09 eV, as in HSE06. That is also its band gap, to within 0.02 eV.", "The transition across r²SCAN+rVV10's least direct gap, at the zone-boundary point k = (0.5, 0, 0.5), is weak: its Kane energy 2|p|²/m is 0.61 eV, as a mean over polarisations. The first transition at that point whose mean Kane energy is 1 eV or more lies 0.96 eV higher. But absorption is strong just above that gap, so the transition across the least direct gap doesn't describe the edge.", "Some polarisation reaches 1 per μm at 6.09 eV, and at 6.39 eV all of them do, a spread of 0.30 eV. The first polarisation lies at 38° from c and the last at 44° from b, 85° apart.", "Up to 13 eV, the mean ε₂, smoothed by 0.1 eV, has peaks of 1.2 at 6.2 eV, 1.4 at 7.1 eV and 1.7 at 8.3 eV."]}, "run_times": {"this_property": ["HSE06 single point with band energies (74 atoms, 8 k-points, bands at 6 k-points): 38 s on 32 vCPUs (AMD EPYC).", "r²SCAN+rVV10 single point with independent-particle optics (74 atoms, 30 k-points, 326 bands, k·p interpolation between the k-points): 67 s on 16 vCPUs (AMD EPYC).", "r²SCAN+rVV10 single point with independent-particle optics (74 atoms, 30 k-points, 1 k-point for the optics, 118 empty bands): 56 s on 16 vCPUs (Intel Xeon).", "Together these used 53 vCPU-minutes."]}}